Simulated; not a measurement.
{"formula": "GdO2", "space_group": "C2/m", "property": "electric field gradients and quadrupole couplings", "method": {"name": "r²SCAN", "program": "dft", "known_error": "In our tests on 74 crystals, none a known magnet or with a U, 83 quadrupole couplings lay typically 10% from the measured ones, but small ones can be far off, and in four salts with nearly degenerate d orbitals Fe's Mössbauer splittings were mostly 1.6 to 3 times too large."}, "notes": ["The gradients are for atoms at rest. Vzz is the tensor's principal value of largest size. A coupling is the size of eQVzz/h, for the isotope's tabulated quadrupole moment Q (Stone, IAEA, INDC(NDS)-0833, 2021). A site's number counts its element's sites in the structure's order.", "Spin–orbit coupling is left out, which can move the gradients at and beside Gd. In our tests it moved some heavy elements' by next to nothing, and Bi's in Bi₂Se₃ by over half.", "The gradient at Gd is less sure than the known error says: in our tests on three metals, Gd's was 0.4 to 1.6 times the measured one.", "The gradients are those of the magnetic state, whose order, uneven filling of the orbitals or slight distortion can give a site a gradient or an asymmetry that the structure's symmetry forbids. Where it makes a site's atoms differ, the largest is given. An NQR line leaves out the hyperfine field of that order, which would split it.", "The remaining notes are on the crystal's structure and ground state.", "The gap in r²SCAN is typically 20 to 30% too narrow, by our tests.", "r²SCAN can choose the wrong magnetic order, or give one to a crystal that really has none."], "structure": {"cell": {"a": 6.587, "b": 3.901, "c": 6.342, "beta": 97.87}, "sites": [["Gd", "4i", 0.1968, 0, 0.2301], ["O", "4i", 0.1508, 0, 0.8576], ["O", "4i", 0.4182, 0, 0.5698]], "relaxed_in": "r²SCAN", "starting_structure": "a guess, made by putting other elements into another crystal's structure, and relaxing or resizing it with learned potentials"}, "values": {"sites": {"Gd": {"Vzz_1e21_V_per_m2": 4.76, "asymmetry": 0.48, "isotope": "155Gd", "quadrupole_coupling_size_MHz": 146, "highest_NQR_line_MHz": 75.9}, "O1": {"Vzz_1e21_V_per_m2": 0.41, "asymmetry": 0.07, "Vzz_axis": "at 31° to its shortest bond (to Gd)", "isotope": "17O", "quadrupole_coupling_size_MHz": 0.254, "highest_NQR_line_MHz": 0.076}, "O2": {"Vzz_1e21_V_per_m2": 29.2, "asymmetry": 0.08, "Vzz_axis": "towards a neighbouring O", "isotope": "17O", "quadrupole_coupling_size_MHz": 18.1, "highest_NQR_line_MHz": 5.41}}}, "ground_state": {"method": "r²SCAN", "program": "dft", "energy_above_hull_meV_per_atom": 0, "magnetic_order": "antiferromagnetic"}, "notes_on_the_results": {"notes": ["By Löwdin's projections, O1's p orbital along the axis of Vzz holds 1.65 electrons, and the two across it 1.66 each on average; O2's p orbital along the axis of Vzz holds 1.05 electrons, and the two across it 1.80 each on average. These counts move charge from anions to cations, so they compare only between sites with like neighbours, and to about 0.03 electron. They can explain a change of tens of percent in a gradient, but no smaller one."]}, "run_times": {"this_property": ["r²SCAN single point with electric field gradients (6 atoms, 500 k-points, spin-polarised): 72 s on 4 vCPUs (Intel Xeon).", "r²SCAN single point (6 atoms, 500 k-points, spin-polarised): 74 s on 4 vCPUs (Intel Xeon).", "Together these used 9.7 vCPU-minutes."]}}